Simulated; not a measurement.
{"formula": "CaWO4", "space_group": "I4_1/a", "property": "Seebeck coefficient against doping and temperature", "of": {"carriers": "electrons"}, "method": {"name": "Boltzmann equation at a constant relaxation time, on r²SCAN's bands with spin–orbit coupling", "program": "The DFT code and BoltzTraP2 26.3.1", "known_error": "In our only tests with gaps over 1 eV in r²SCAN, on three oxides and TiCoSb, whose gaps reach 2.2 eV, it fell short of all 14 measured coefficients, typically by a third."}, "notes": ["BoltzTraP2 interpolated the bands from 63 k-points that symmetry leaves distinct, and misses further points near the edges by about 1 meV.", "Each mass is that of one parabolic band with as many electrons and the same conductivity or Seebeck coefficient.", "The values without an axis are for grains of all orientations side by side.", "While one sign of carrier conducts, the coefficient depends on how the relaxation time changes with energy, and not on its length. The second set of values has scattering in proportion to the density of states, which in doped crystals missed measurements by more, nearly always falling short, and sometimes had the wrong sign.", "Doping only moves the Fermi level in the static crystal's bands, which is crude at 10²¹ per cm³. Phonon drag and polarons are left out, and whether the crystal can be so doped or so heated isn't calculated.", "The remaining notes are on the crystal's structure and ground state.", "In a wide-gap oxide of Ti, V, Nb, Ta, Mo or W, the gap in r²SCAN is typically 0 to 15% below the measured edge of absorption, by our tests."], "caution": "Some of these results are doubtful; see the notes after them.", "values": {"net_doping_per_cm3": [1e+18, 1e+19, 1e+20, 1e+21], "seebeck_coefficient_microvolt_per_K": {"300 K": [-674, -476, -282, -122], "600 K": [-777, -579, -382, -195], "900 K": [-822, -624, -426, -231]}, "seebeck_coefficient_with_scattering_by_density_of_states_microvolt_per_K": {"300 K": [-608, -410, -217, -50], "600 K": [-704, -506, -309, -124], "900 K": [-764, -565, -367, -176]}, "seebeck_coefficient_by_axis_microvolt_per_K": {"a": {"300 K": [-671, -473, -279, -121], "600 K": [-778, -579, -382, -196], "900 K": [-823, -625, -427, -232]}, "c": {"300 K": [-684, -486, -292, -125], "600 K": [-775, -577, -380, -189], "900 K": [-820, -622, -424, -228]}}, "conductivity_over_relaxation_time_1e18_per_ohm_m_s": {"300 K": [0.0069, 0.069, 0.68, 5.8], "600 K": [0.0049, 0.049, 0.48, 4.3], "900 K": [0.0036, 0.036, 0.35, 3.3]}, "conductivity_over_relaxation_time_by_axis_1e18_per_ohm_m_s": {"a": {"300 K": [0.0082, 0.082, 0.8, 6.8], "600 K": [0.0057, 0.057, 0.57, 5.1], "900 K": [0.0042, 0.042, 0.42, 3.9]}, "c": {"300 K": [0.0042, 0.042, 0.42, 3.9], "600 K": [0.0031, 0.031, 0.31, 2.8], "900 K": [0.0023, 0.023, 0.22, 2.1]}}, "fermi_level_above_the_conduction_band_bottom_eV": {"300 K": [-0.14, -0.08, -0.02, 0.07], "600 K": [-0.35, -0.23, -0.11, 0.03], "900 K": [-0.58, -0.4, -0.22, -0.03]}, "conductivity_mass_in_electron_masses": {"300 K": [4.1, 4.1, 4.2, 4.8], "600 K": [5.8, 5.8, 5.9, 6.6], "900 K": [7.9, 7.9, 8.0, 8.6]}, "seebeck_mass_in_electron_masses": {"300 K": [4.0, 4.0, 4.1, 4.6], "600 K": [4.5, 4.5, 4.5, 4.6], "900 K": [4.3, 4.3, 4.3, 4.2]}, "highest_power_factor_over_relaxation_time_1e10_W_per_m_K2_s": {"300 K": 8.7, "600 K": 16, "900 K": 18}, "doping_at_that_power_factor_per_cm3": {"300 K": 1e+21, "600 K": 1e+21, "900 K": 1e+21}, "seebeck_coefficient_at_that_power_factor_microvolt_per_K": {"300 K": -122, "600 K": -195, "900 K": -231}, "gap_of_these_bands_eV": 4.56}, "structure": {"origin_choice": 2, "cell": {"a": 5.243, "c": 11.341}, "sites": [["Ca", "4a", 0, 0.25, 0.125], ["W", "4b", 0, 0.25, 0.625], ["O", "16f", 0.1535, 0.0087, 0.711]], "relaxed_in": "r²SCAN", "starting_structure": "a calculated one from the Materials Project"}, "ground_state": {"method": "r²SCAN", "program": "dft", "energy_above_hull_meV_per_atom": 0, "magnetic_order": "none"}, "notes_on_the_results": {"notes": ["The bands have a gap of 4.56 eV, against a gap of 4.60 eV without spin–orbit coupling.", "Within 0.3 eV of their bottom, the conduction bands have minima at Γ (one valley), at the zone-boundary point k = (0, 0, 1) (one valley, 0.18 eV higher) and at the zone-boundary point k = (0.5, 0.5, 0) (one valley, 0.23 eV higher). Here k is in the reciprocal axes of the conventional cell. Valleys with a barrier of under 15 meV between them count as one.", "The highest power factor is sought among the dopings of 10¹⁷ to 10²¹ per cm³ that give the coefficient the carriers' own sign, and leave the Fermi level within 0.5 eV of the gap. At 300, 600 and 900 K it is still rising at one of those limits.", "The remaining notes are on the crystal's structure and ground state.", "The crystal's relaxation began in space group C2/c with 12 atoms in the primitive cell, and ended within 0.03 Å of the higher symmetry of space group I4_1/a.", "An estimate puts this formula's other structure higher. It rests on a stored DFT result in the DFT code's r²SCAN+rVV10, shifted by a fit to the scale of the DFT code's r²SCAN. Only the shift depends on a structure that a learned potential relaxed."]}, "run_times": {"this_property": ["r²SCAN+SOC single point with band energies, 2 runs (12 atoms, 75 k-points): 15 s (bands at 39 k-points) and 46 s (bands at 52 k-points) on 16 vCPUs (AMD EPYC).", "BoltzTraP2, band interpolation and Boltzmann transport (12 atoms, 11 bands, 63 irreducible k-points): 7 s on 4 vCPUs (AMD EPYC).", "BoltzTraP2, band interpolation and search for valleys (12 atoms, 11 bands, 63 irreducible k-points): 3 s on 4 vCPUs (AMD EPYC).", "Together these used 17 vCPU-minutes."]}}